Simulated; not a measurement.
{"formula": "Rb3Ac2PuS6", "space_group": "C2/m", "property": "magnetic ground state among collinear orders", "method": {"name": "r²SCAN+rVV10", "program": "dft", "known_error": "On compounds of Ce, Yb and the actinides in our tests, it told rightly whether a magnet has a net moment or is an antiferromagnet in 29 of 41, and gave moments to 30 of 43 that have no magnetic order."}, "notes": ["The moments are spins alone, and a site's is that within a sphere whose radius is about 0.4 of its atom's shortest bond.", "The values with spin–orbit coupling rest on a further run, with no atom moved and the spins started along c. All the others leave it out. A small change in an actinide's spin doesn't show that the coupling matters little.", "A partly filled 5f shell has several states in r²SCAN, and a calculation can end in one that is up to 0.1 eV per atom above the lowest, with another gap and another ranking of the magnetic orders.", "The moments on plutonium are the spins alone, without the orbital moment, which opposes the spin and is usually as large or larger. The real moments on plutonium, and their order, may be quite different, or they may vanish. With five 5f electrons plutonium's real moment is about 1 μB at most, and with six it is zero, so a larger spin here doesn't mean a larger real moment.", "r²SCAN puts the filled 5f levels of plutonium too high and the empty ones too low, so the real gap may be much wider than r²SCAN's.", "With spin–orbit coupling a gap in r²SCAN+rVV10 is usually too narrow, so it needn't be nearer the real one than the gap without."], "caution": "Some of these results are doubtful; see the notes after them.", "values": {"magnetic_order": "antiferromagnetic", "kind_of_order_is_decided_in_this_method": false, "net_moment_μB_per_formula_unit": 0.0, "site_moments_μB": {"Pu": [4.77, -4.77]}, "with_spin_orbit": {"sizes_of_spin_moments_μB": {"Pu": 4.6}}, "without_it_on_the_same_k_points": {"sizes_of_spin_moments_μB": {"Pu": 4.77}}, "list_of_orders": [{"order": "spins opposed in all of the Pu–Pu pairs at 7.52 Å, half at 7.54 Å and none at 8.01 Å", "energy_meV_per_magnetic_atom": -0.2}, {"order": "spins opposed in all of the Pu–Pu pairs at 7.52 Å, half at 7.54 Å and all at 8.01 Å", "energy_meV_per_magnetic_atom": -0.2}, {"order": "parallel spins", "energy_meV_per_magnetic_atom": 0}, {"order": "spins opposed in none of the Pu–Pu pairs at 7.52 Å, none at 7.54 Å and all at 8.01 Å", "energy_meV_per_magnetic_atom": 0.0}, {"order": "the ground state's order (spins opposed in none of the Pu–Pu pairs at 7.52 Å, all at 7.54 Å and all at 8.01 Å)", "energy_meV_per_magnetic_atom": 0.1}]}, "structure": {"cell": {"a": 7.541, "b": 13.023, "c": 8.013, "beta": 108.28}, "sites": [["Rb", "2a", 0, 0, 0], ["Rb", "4g", 0, 0.3322, 0], ["Ac", "4h", 0, 0.1666, 0.5], ["Pu", "2d", 0, 0.5, 0.5], ["S", "4i", 0.2484, 0, 0.7031], ["S", "8j", 0.2272, 0.3406, 0.7029]], "relaxed_in": "r²SCAN+rVV10", "starting_structure": "a calculated one from the Alexandria database"}, "ground_state": {"method": "r²SCAN+rVV10", "program": "dft", "energy_above_hull_meV_per_atom": 9}, "notes_on_the_results": {"notes": ["The lowest orders lie so close that the rougher and the final runs rank them differently, so the kind of order isn't decided.", "By their coarse meshes of k-points, the list's energies can be several meV off.", "Spins are opposed in all of the Pu–Pu pairs at 7.52 Å and in none at 7.54 Å. With its spins parallel, the net moment is 5.00 μB per formula unit, which counts the spin outside the spheres too. The spins lie 7.5 Å or more apart and hardly couple, so they would be paramagnetic at all but the lowest temperatures.", "This is the lowest state found from six collinear starts. The list's distances and energies, per Pu, are from rougher runs with fewer k-points, on the structure relaxed from parallel spins. With the two compared states relaxed and with the full k-points, this state lies 1.3 meV per Pu below parallel spins. The order that is lowest in the list has no final run to set against this one, so the pattern of the opposed spins is in doubt. The list leaves out further states, from +0.9 up."]}}